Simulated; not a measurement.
{"formula": "BaPd2Sb2", "space_group": "I4/mmm", "property": "shifts of the vibrations at Γ with pressure", "method": {"name": "harmonic modes at Γ, from force constants by displacements in r²SCAN+rVV10, in cells with 2% less and more volume, with the shape and atoms relaxed", "program": "The DFT code, with our own scripts for the modes and their slopes", "known_error": "In our only test on a metal, Sb, the slope was nearly twice the measured one, while in 14 insulators without moments, half of 62 measured slopes, all under 10 cm⁻¹ per GPa, were met within 0.4."}, "notes": ["A Grüneisen parameter is −d ln ν/d ln V, and a slope is that times the frequency over the bulk modulus, both at zero pressure and 0 K.", "A line whose frequency is imaginary or zero is given no shift.", "In our tests, two codes' Grüneisen parameters differed by up to 0.15 for lines above 170 cm⁻¹, and mostly by up to 0.4 for those from 90 to 150, and none under 90 was compared. For a line near 90 cm⁻¹ that pressure softens fast, they were −5.9 and −4.4.", "A negative frequency is an imaginary one.", "The k-points can move a metal's low modes far: in our tests a denser mesh raised one by half in one metal, and made a large imaginary one real in another.", "Wavevectors q are in the reciprocal axes of the conventional cell.", "The values leave out spin–orbit coupling."], "caution": "Some of these results are doubtful; see the notes after them.", "structure": {"cell": {"a": 4.715, "c": 11.056}, "sites": [["Ba", "2a", 0, 0, 0], ["Pd", "4d", 0, 0.5, 0.25], ["Sb", "4e", 0, 0, 0.3653]], "relaxed_in": "r²SCAN+rVV10", "starting_structure": "a calculated one from the Materials Project"}, "values": {"highest_mode_slope_cm-1_per_GPa": null, "highest_mode_gruneisen_parameter": null, "least_gruneisen_parameter_of_modes_from_50_cm-1": null, "modes": [{"frequency_cm-1": -36, "symmetry": "Eg", "allowed_in": "Raman", "gruneisen_parameter": null, "slope_cm-1_per_GPa": null, "kinetic_energy_and_motion": "Pd 64%, Sb 36%"}, {"frequency_cm-1": 95, "symmetry": "B1g", "allowed_in": "Raman", "gruneisen_parameter": null, "slope_cm-1_per_GPa": null, "kinetic_energy_and_motion": "Pd 100%"}, {"frequency_cm-1": 97, "symmetry": "Eu", "allowed_in": "infrared", "gruneisen_parameter": null, "slope_cm-1_per_GPa": null, "kinetic_energy_and_motion": "Ba 74%, Pd 22%"}, {"frequency_cm-1": 100, "symmetry": "A2u", "allowed_in": "infrared", "gruneisen_parameter": null, "slope_cm-1_per_GPa": null, "kinetic_energy_and_motion": "Ba 76%, Sb 18%"}, {"frequency_cm-1": 138, "symmetry": "A2u", "allowed_in": "infrared", "gruneisen_parameter": null, "slope_cm-1_per_GPa": null, "kinetic_energy_and_motion": "Pd 58%, Sb 41%; stretches Pd–Sb"}, {"frequency_cm-1": 148, "symmetry": "A1g", "allowed_in": "Raman", "gruneisen_parameter": null, "slope_cm-1_per_GPa": null, "kinetic_energy_and_motion": "Sb 100%"}, {"frequency_cm-1": 161, "symmetry": "Eu", "allowed_in": "infrared", "gruneisen_parameter": null, "slope_cm-1_per_GPa": null, "kinetic_energy_and_motion": "Sb 55%, Pd 43%; stretches Pd–Sb"}, {"frequency_cm-1": 166, "symmetry": "Eg", "allowed_in": "Raman", "gruneisen_parameter": null, "slope_cm-1_per_GPa": null, "kinetic_energy_and_motion": "Sb 64%, Pd 36%; stretches Pd–Sb"}], "bulk_modulus_GPa": 76, "percent_change_of_axes_for_1_percent_of_volume": {"a": 0.31, "c": 0.37}}, "ground_state": {"method": "r²SCAN+rVV10", "program": "dft", "energy_above_hull_meV_per_atom": 12, "magnetic_order": "none"}, "notes_on_the_results": {"notes": ["If it's really a metal, free electrons largely hide the infrared lines.", "An imaginary frequency means that in r²SCAN+rVV10 the crystal would distort along that vibration. Moving the atoms along the vibration at 36i cm⁻¹ would lower the space group to C2/m, or further, depending on how its components are combined.", "No shift counts as a value, since the structure is unstable as calculated.", "Its harmonic spectrum, by frozen waves, has a mode of 37i cm⁻¹ at q = (0, 0, 1/2), so the crystal may distort at 0 K, and all of this is for the undistorted structure.", "The remaining notes are on the crystal's structure and ground state.", "The crystal lies 12 meV per atom above another structure of this formula, one from the Materials Project in space group P4/nmm."]}, "run_times": {"this_property": ["r²SCAN+rVV10 relaxation in a fixed cell, 5 runs (5 atoms, 864 k-points): from 5 s (1 step) to 13 s (3 steps) on 16 vCPUs, summing to 42 s.", "r²SCAN+rVV10 finite-difference Γ-point phonons with their ground state, 3 runs (5 atoms, 864 k-points): 77 s to 3.4 min each on 16 vCPUs, summing to 7.7 min.", "Together these used 2.2 vCPU-hours."]}}